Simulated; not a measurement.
{"formula": "Mn2Co2Pd2GaAl", "space_group": "P-4m2", "property": "magnetic ground state among collinear orders", "method": {"name": "r²SCAN", "program": "dft", "known_error": "On metals of V to Ni other than oxides and halides in our tests, it told rightly whether a magnet has a net moment or is an antiferromagnet in 82 of 96, made strong magnets' net moments 14% too large on average, and gave moments to 13 of 22 that have no magnetic order. Its competing phases and elements may have used any of our builds. Put on one zero, their energies agreed within 0.13 meV per atom in nine of ten, but about one magnetic run in fifty ended in another state."}, "notes": ["The moments are spins alone, and a site's is that within a sphere whose radius is about 0.4 of its atom's shortest bond.", "A label such as Mn1 counts that element's sites, in the structure's order.", "The polarisation is averaged over about 0.1 eV.", "Moments that are too large can reverse the polarisation's sign, as they do in iron.", "r²SCAN puts the magnetic metals Cr, Fe and Co too low in energy beside many of their compounds, so one that has been made can seem unstable, most of all where that element is among its competing phases.", "In our tests r²SCAN made most magnetic metals' net moments too large, a few by over half. A weak moment can be several times too large, and even a large one may not be real."], "caution": "Some of these results are doubtful; see the notes after them.", "values": {"magnetic_order": "ferromagnetic", "kind_of_order_is_decided_in_this_method": true, "net_moment_μB_per_formula_unit": 10.25, "magnetisation_T": 1.13, "site_moments_μB": {"Mn1": 3.69, "Mn2": 3.64, "Co": 1.46, "Pd": 0.24, "Ga": -0.08, "Al": -0.09}, "spin_polarisation_at_fermi_level_percent": 46, "list_of_orders": [{"order": "parallel spins", "energy_meV_per_magnetic_atom": 0}, {"order": "spins opposed in half of the Co–Mn1 pairs at 2.58 Å, 1/3 of the Co–Mn2 pairs at 4.94 Å and 1/3 of the Mn1–Mn1 pairs at 5.96 Å", "energy_meV_per_magnetic_atom": 107}, {"order": "spins opposed in 1/4 of the Co–Mn1 pairs at 2.58 Å, 7/12 of the Co–Mn2 pairs at 4.94 Å and 2/3 of the Mn1–Mn1 pairs at 5.96 Å", "energy_meV_per_magnetic_atom": 135}, {"order": "spins opposed in all of the Co–Mn1 pairs at 2.58 Å, none of the Co–Mn2 pairs at 4.94 Å and none of the Mn1–Mn1 pairs at 5.96 Å", "energy_meV_per_magnetic_atom": 196}, {"order": "Co opposed to Mn (spins opposed in all of the Co–Mn1 pairs at 2.58 Å, all of the Co–Mn2 pairs at 4.94 Å and none of the Mn1–Mn1 pairs at 5.96 Å)", "energy_meV_per_magnetic_atom": 320}]}, "structure": {"cell": {"a": 4.217, "c": 5.951}, "sites": [["Mn", "1a", 0, 0, 0], ["Mn", "1c", 0.5, 0.5, 0.5], ["Co", "2g", 0, 0.5, 0.2497], ["Pd", "2g", 0, 0.5, 0.7478], ["Ga", "1b", 0.5, 0.5, 0], ["Al", "1d", 0, 0, 0.5]], "relaxed_in": "r²SCAN", "starting_structure": "a calculated one from the Open Quantum Materials Database"}, "ground_state": {"method": "r²SCAN", "program": "dft", "energy_above_hull_meV_per_atom": 18}, "notes_on_the_results": {"notes": ["By their coarse meshes of k-points, the list's energies can be several meV off.", "This is the lowest state found from 11 collinear starts. The list's distances and energies, per Mn or Co atom, are from rougher runs with fewer k-points, on the structure relaxed from parallel spins. With the two compared states relaxed and with the full k-points, the best other state of short period (spins opposed in 1/4 of the Co–Mn1 pairs at 2.58 Å, 3/4 of Co–Mn2 at 4.94 Å and all of Mn1–Mn1 at 5.96 Å) lies 153 meV per Mn or Co atom higher. An order that turns over less often, as with two layers up and two down, or unevenly, as with one spin in four, lies closer to parallel spins, at +107 meV per Mn or Co atom in the rougher runs, but isn't counted as the best other state. At least one more order whose period is longer than the shortest in its direction lies closer too, and isn't counted either. The list leaves out further states, from +158 up."]}}